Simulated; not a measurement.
{"formula": "La5SnBi4", "space_group": "I4/m", "property": "Bader charges", "method": {"name": "r²SCAN+rVV10, with Bader's analysis of the density", "program": "our DFT code", "known_error": "In our tests on over 100 crystals, our DFT code's and VASP's mean charges of an element differed by 0.01 e in the median, and by about 0.3 e at most, in perchlorates, where our DFT code's match a calculation with all the electrons."}, "notes": ["A Bader charge is not an oxidation state: in a salt it's usually smaller, and in an alloy it also counts how the atoms share the space.", "Our own script averages the atoms' charges, and gives any maximum of the density on a bond between two like atoms of a non-metal or metalloid to those atoms.", "Electrons between the atoms, as in an electride, count as an atom's unless the density has a maximum there.", "The values leave out spin–orbit coupling."], "structure": {"cell": {"a": 10.458, "c": 6.6}, "sites": [["La", "2a", 0, 0, 0], ["La", "8h", 0.201, 0.3997, 0], ["Sn", "2b", 0, 0, 0.5], ["Bi", "8h", 0.0988, 0.6996, 0]], "relaxed_in": "r²SCAN+rVV10", "starting_structure": "a calculated one from the Alexandria database"}, "values": {"mean_charges_e": {"La": 1.52, "Sn": -1.54, "Bi": -1.51}, "mean_basin_volumes_Å3": {"La": 25.4, "Sn": 46.2, "Bi": 46.9}}, "ground_state": {"method": "r²SCAN+rVV10", "program": "our DFT code", "energy_above_hull_meV_per_atom": 59, "magnetic_order": "none"}, "run_times": {"this_property": ["Our DFT code, r²SCAN+rVV10 single point with Bader charges (10 atoms, 256 k-points): 27 s on 16 vCPUs (Intel Xeon)."]}}